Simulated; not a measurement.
{"formula": "Cs2YScTe4", "space_group": "P2/m", "property": "refractive index and optical absorption", "method": {"name": "r²SCAN with spin–orbit coupling, by independent particles, with the shift that would give HSE06's gap without the coupling, and without excitons, local fields or phonons", "program": "dft", "known_error": "In our tests it missed 15 measured gaps of compounds of Tl, Pb or Bi by 0.4 eV on average, mostly too low, and eight refractive indices were 4% too high."}, "notes": ["Each transition is smeared by 0.1 eV, which limits how well an onset is placed.", "The onsets share the error of HSE06's gap. In our tests on 150 semiconductors to which it gave 1 to 4 eV, HSE06 missed the measured gap by 0.3 eV on average, and was up to about 1 eV too narrow in ionic ones.", "The remaining notes are on the crystal's structure and ground state.", "The gap in r²SCAN+rVV10 is typically 20 to 30% too narrow, by our tests.", "With spin–orbit coupling a gap in r²SCAN+rVV10 is usually too narrow, so it needn't be nearer the real one than the gap without."], "caution": "Some of these results are doubtful; see the notes after them.", "values": {"refractive_index_at_long_wavelengths": 2.55, "electronic_permittivity": 6.52, "refractive_index_at_589_nm": 3.08, "refractive_index_at_589_nm_by_polarisation": {"perpendicular to the ab plane": 2.77, "along b": 3.2, "along a": 3.25}, "birefringence_at_long_wavelengths": 0.149, "birefringence_at_589_nm": 0.477, "abbe_number": null, "onset_of_direct_absorption_at_1_per_μm_eV": 2.09, "onset_above_band_gap_eV": 0.66, "onset_of_direct_absorption_at_10_per_μm_eV": 2.41, "direct_absorption_at_589_nm_per_μm": 1.2, "efficiency_of_an_ideal_solar_cell_0.5_μm_thick_by_direct_absorption_percent": 15.2}, "structure": {"cell": {"a": 7.647, "b": 4.41, "c": 9.184, "beta": 106.07}, "sites": [["Cs", "1a", 0, 0, 0], ["Cs", "1e", 0.5, 0.5, 0], ["Y", "1f", 0, 0.5, 0.5], ["Sc", "1g", 0.5, 0, 0.5], ["Te", "2m", 0.24, 0, 0.6891], ["Te", "2n", 0.2819, 0.5, 0.3158]], "relaxed_in": "r²SCAN+rVV10", "starting_structure": "a calculated one from the Alexandria database"}, "ground_state": {"method": "r²SCAN+rVV10", "program": "dft", "energy_above_hull_meV_per_atom": 9, "magnetic_order": "none"}, "notes_on_the_results": {"notes": ["Every transition is moved up by 0.41 eV, which without the coupling would make the least direct gap 1.72 eV, as in HSE06. The coupling narrows r²SCAN's least direct gap by 0.28 eV, to 1.02 eV, which the shift makes 1.43 eV. It narrows r²SCAN's band gap by 0.28 eV, and the same change turns the 1.71 eV in HSE06 into 1.43 eV.", "Direct absorption that is under 1 per μm, but can still matter in a thick piece, begins at the least direct gap of 1.43 eV. The absorption at 589 nm is rough: near that height above the edge, a sum on this k-mesh without the coupling is up to 130% off the converged absorption. The absorption that is given below without the coupling is the converged one.", "Some polarisation reaches 1 per μm at 2.05 eV, and at 2.30 eV all of them do, a spread of 0.24 eV. The first polarisation lies along b and the last perpendicular to the ab plane, 90° apart.", "Up to 8 eV, the mean ε₂, smoothed by 0.1 eV, has peaks of 5.8 at 3.1 eV, 6.5 at 4.1 eV, 6.8 at 5.2 eV and 6.8 at 6.5 eV.", "Light of 589 nm lies above the direct gap, so the index there is the real part of a complex one, which we haven't tested and which can change fast with the wavelength. The mean index rises by 0.4350 from 656 to 486 nm, for an Abbe number of 4.8, which doesn't count, since the crystal absorbs at or near those wavelengths.", "Sunlight (AM1.5G) offers 31.7 mA/cm² above the band gap of 1.43 eV, of which a film 500 nm thick on a mirror, with no reflection at its front, absorbs 14.9. With only the radiative loss of a perfect absorber with that gap, a film's efficiency would be 15.2%.", "Without the coupling, by the same functional and shift, absorption would reach 1 per μm at 2.31 eV, which is 0.60 eV above its band gap of 1.71 eV; the spread between polarisations would be 0.26 eV; at 589 nm the absorption would be 0.37 per μm and the index 2.96; a film's efficiency would be 14.1%."]}, "run_times": {"this_property": ["r²SCAN single point, 2 runs (8 atoms): 9 s (32 k-points) and 24 s (140 k-points) on 4 vCPUs (Intel Xeon).", "r²SCAN single point with band energies, 2 runs (8 atoms, 32 k-points): 18 s (bands at 19 k-points) and 40 s (bands at 88 k-points) on 4 vCPUs (Intel Xeon).", "HSE06 single point with band energies (8 atoms, 48 k-points, bands at 3 k-points): 15 s on 16 vCPUs (AMD EPYC).", "r²SCAN+SOC single point with band energies (8 atoms, 32 k-points, with a search for the band edges over many further k-points): 7 s on 16 vCPUs (AMD EPYC).", "r²SCAN+SOC single point with independent-particle optics (8 atoms, 50 k-points, 1,350-point k-mesh for the optics, 226 bands): 14 min on 16 vCPUs (Intel Xeon).", "r²SCAN single point with independent-particle optics (8 atoms, 50 k-points, 1,350-point k-mesh for the optics, 113 bands): 30 s on 16 vCPUs (AMD EPYC).", "r²SCAN single point with independent-particle optics (8 atoms, 60 k-points, 30-point k-mesh for the optics, 113 bands, k·p interpolation between the k-points): 1.8 min on 4 vCPUs (Intel Xeon).", "Together these used 4.1 vCPU-hours."]}}